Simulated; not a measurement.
{"formula": "CaTiWO6", "space_group": "P-31c", "property": "spin–orbit splittings at the band edges", "method": {"name": "r²SCAN with spin–orbit coupling", "program": "dft", "known_error": "In our tests on 11 semiconductors with no atom heavier than tellurium, r²SCAN's split-off energies were typically 5% under the measured ones (in Carrier and Wei, arXiv:cond-mat/0403409), while its gaps are usually too narrow, and its spin splittings have had only one test against measurement (Sakano et al., arXiv:1205.3005)."}, "notes": ["The bands, and so the gap, were made self-consistent with spin–orbit coupling, with no atom moved.", "The crystal has an inversion, which with time reversal keeps every level twofold, so no band's spins are split.", "Coordinates of k are in the reciprocal axes of the conventional cell.", "The remaining notes are on the crystal's structure and ground state.", "In a wide-gap oxide of Ti, V, Nb, Ta, Mo or W, the gap in r²SCAN is typically 0 to 15% below the measured edge of absorption, by our tests."], "structure": {"cell": {"a": 5.125, "c": 9.985}, "sites": [["Ca", "2b", 0, 0, 0], ["Ti", "2c", "1/3", "2/3", 0.25], ["W", "2d", "2/3", "1/3", 0.25], ["O", "12i", 0.0057, 0.3752, 0.6435]], "relaxed_in": "r²SCAN", "starting_structure": "a calculated one from the Alexandria database"}, "values": {"r²SCAN_gap_without_the_coupling_eV": 3.77, "r²SCAN_gap_with_the_coupling_eV": 3.68, "valence_top_at": "near k = (0.38, 0, 0)", "conduction_bottom_at": "M", "valence_spin_splitting_meV": 0, "valence_spin_splitting_coefficient_α_eV_Å": 0, "conduction_spin_splitting_meV": 0, "conduction_spin_splitting_coefficient_α_eV_Å": 0}, "ground_state": {"method": "r²SCAN", "program": "dft", "energy_above_hull_meV_per_atom": 52, "magnetic_order": "none"}, "notes_on_the_results": {"notes": ["Without the coupling, neither edge is a threefold level that lies clear of the other bands, so no split-off energy is given."]}, "run_times": {"this_property": ["r²SCAN+SOC single point with band energies (18 atoms, 48 k-points, with a search for the band edges over many further k-points): 13 s on 16 vCPUs (AMD EPYC)."]}}